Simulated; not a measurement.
{"formula": "ScRh", "space_group": "Pm-3m", "property": "relaxed structure and ground state", "method": {"name": "r²SCAN+D4", "program": "dft", "in_general": "The crystal is relaxed with density functional theory in a plane-wave PAW code, using r²SCAN+D4, with spin. That is r²SCAN, a meta-GGA functional, with the D4 correction for dispersion forces. DFT starts from a learned potential's guess (PET-MAD or PET-OMat) where that lies near the starting structure, and from the starting structure too where the guess goes far. A few collinear magnetic orders are tried wherever a moment survives, and the relaxation keeps the starting symmetry unless such an order lowers it. All this is at 0 K, for perfectly ordered crystals, without zero-point energy, spin–orbit coupling or a Hubbard U. D4 adds an attraction between pairs of atoms, whose strength goes by their elements, their numbers of neighbours and their estimated charges, and a term for triples. For many elements the pairs' strength can change abruptly with the number of neighbours, which put steps of up to 40 meV per atom in the energies of their measured crystals as we scaled the cells. Such steps turned up with Be, Na, Mg, K, Ca, Cr, Mn, Fe, Co, Ni, Rb, Sr, Tc, Ru, Pd, In, Sn, Cs, Ba, Eu, Re, Os, Tl and Pb, though seldom with some of them. Smaller ones, of up to about 7 meV per atom, also turned up with some of the other elements, most often Mo and W."}, "values": {"volume_Å3_per_atom": 16.37, "density_g_per_cm3": 7.5, "formation_energy_eV_per_atom": -1.071, "band_gap_eV": 0.0, "magnetic_order": "none"}, "structure": {"cell": {"a": 3.199}, "sites": [["Sc", "1a", 0, 0, 0], ["Rh", "1b", 0.5, 0.5, 0.5]], "relaxed_in": "r²SCAN+D4", "starting_structure": "a measured one from the Crystallography Open Database", "before_relaxation": {"space_group": "Pm-3m", "cell": {"a": 3.204}, "sites": [["Sc", "1a", 0, 0, 0], ["Rh", "1b", 0.5, 0.5, 0.5]]}}, "measured": ["Measured at an unlisted temperature: a = 3.204 Å (Dwight et al., Acta Crystallographica 18, 835, 1965; COD 2310892). The relaxed volume is 0.5% smaller."], "notes_on_the_results": {"notes": ["Relaxed ScRh: space group Pm-3m, 2 atoms in the primitive cell, 16.37 Å³ per atom, 7.50 g/cm³", "Neighbours: Sc has 8 Rh at 2.77 Å and 6 Sc at 3.20 Å. Rh has 8 Sc at 2.77 Å and 6 Rh at 3.20 Å.", "Formation energy: −1.071 eV per atom, from hcp Sc (space group P6_3/mmc, ferromagnetic in r²SCAN+D4, unlike the real metal; the moments lower it by about 40 meV per atom) and fcc Rh (space group Fm-3m).", "Magnetism: no moments. No lower state came from starting with parallel spins.", "Band gap (r²SCAN+D4): none, so it is a metal. Its electrons could fill whole bands, but these overlap the next by at least 1.18 eV. The density of states at the Fermi level, averaged over about 0.1 eV, is 0.27 per eV per atom."]}, "run_times": {"this_calculation": ["r²SCAN+D4 single point, 4 runs (2 atoms): from 4 s (256 k-points, spin-polarised) to 5 s (13×13×13 k-mesh, spin-polarised, light settings) on 4 vCPUs (Intel Xeon), summing to 18 s.", "r²SCAN+D4 relaxation, 2 runs (2 atoms, 4 steps): 6 s (2,916 k-points) and 9 s (6,912 k-points) on 4 vCPUs (Intel Xeon).", "r²SCAN+D4 single point with band energies (2 atoms, 1,372 k-points, bands at 231 k-points): 5 s on 4 vCPUs (Intel Xeon).", "Together these used 2.5 vCPU-minutes."]}}